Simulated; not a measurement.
{"formula": "BiB3O6", "space_group": "C2", "property": "refractive index and optical absorption", "method": {"name": "r²SCAN with spin–orbit coupling, by independent particles, with the shift that would give HSE06's gap without the coupling, and without excitons, local fields or phonons", "program": "dft", "known_error": "In our tests it missed 15 measured gaps of compounds of Tl, Pb or Bi by 0.4 eV on average, mostly too low, and eight refractive indices were 4% too high."}, "notes": ["Each transition is smeared by 0.1 eV, which limits how well an onset is placed.", "The remaining notes are on the crystal's structure and ground state.", "A real form can lie above another if it is made at high pressure or temperature. DFT can also misrank two forms, as r²SCAN puts rutile above anatase, and hcp Co above bcc.", "With spin–orbit coupling a gap in r²SCAN is usually too narrow, so it needn't be nearer the real one than the gap without."], "values": {"refractive_index_at_long_wavelengths": 1.82, "electronic_permittivity": 3.32, "refractive_index_at_589_nm": 1.86, "refractive_index_at_589_nm_by_polarisation": {"along b": 1.8, "at 52° from c": 1.82, "at 36° from a": 1.94}, "birefringence_at_long_wavelengths": 0.135, "birefringence_at_589_nm": 0.146, "abbe_number": 35, "onset_of_direct_absorption_at_1_per_μm_eV": 5.15, "onset_above_band_gap_eV": 0.28, "onset_of_direct_absorption_at_10_per_μm_eV": 5.27, "direct_absorption_at_589_nm_per_μm": 0, "efficiency_of_an_ideal_solar_cell_0.5_μm_thick_by_direct_absorption_percent": 0.0}, "measured": ["The measured electronic permittivity is 2.9, along b, at 300 K, by infrared reflectivity, on a single crystal (Gössling et al., arXiv:cond-mat/0505556, 2005). In this crystal's measurements, a, b and c should be those of about 7.12, 4.99 and 6.51 Å. They haven't been renamed to suit the calculated cell, which may name its axes otherwise, as may the papers.", "Measured: electronic permittivity 2.9 (monoclinic, single crystal, along b, 300 K, polarized IR reflectivity).", "Measured: electronic permittivity 3.3 (monoclinic, single crystal, along c, 300 K, polarized IR reflectivity).", "Measured: refractive index 1.919 (single crystal, greatest principal value).", "Measured: refractive index 1.784 (single crystal, at 1064 nm, middle principal value, 298 K).", "Measured: refractive index 1.917 (single crystal, at 1064 nm, greatest principal value, 298 K).", "Measured: refractive index 1.9518 (at 589 nm, greatest principal value).", "Measured: refractive index 1.7806 (at 589 nm, least principal value)."], "structure": {"cell": {"a": 7.089, "b": 5.08, "c": 6.546, "beta": 105.25}, "sites": [["Bi", "2a", 0, 0, 0], ["B", "2b", 0, 0.7147, 0.5], ["B", "4c", 0.2485, 0.5587, 0.3051], ["O", "4c", 0.0928, 0.8896, 0.6829], ["O", "4c", 0.1478, 0.549, 0.452], ["O", "4c", 0.2084, 0.7035, 0.1227]], "relaxed_in": "r²SCAN", "starting_structure": "a calculated one from the Materials Project"}, "ground_state": {"method": "r²SCAN", "program": "dft", "energy_above_hull_meV_per_atom": 12, "magnetic_order": "none"}, "notes_on_the_results": {"notes": ["Every transition is moved up by 0.89 eV, which without the coupling would make the least direct gap 5.85 eV, as in HSE06. The coupling narrows r²SCAN's least direct gap by 0.70 eV, to 4.26 eV, which the shift makes 5.15 eV. It narrows r²SCAN's band gap by 0.42 eV, and the same change turns the 5.29 eV in HSE06 into 4.86 eV.", "The polarisations' onsets lie close together: their spread, from where one reaches 1 per μm to where all do, is 0.04 eV.", "Up to 12 eV, the mean ε₂, smoothed by 0.1 eV, has peaks of 2.6 at 5.7 eV, 3.1 at 7.3 eV, 3.2 at 8.2 eV and 3.5 at 10.4 eV.", "Without the coupling, by the same functional and shift, absorption would reach 1 per μm at 5.85 eV, which is 0.56 eV above its band gap of 5.29 eV; the spread between polarisations would be 0.28 eV; the index at 589 nm would be 1.83; the Abbe number would be 41.6; a film's efficiency would be 0.0%.", "The remaining notes are on the crystal's structure and ground state.", "The crystal's relaxation began in space group P1 with 10 atoms in the primitive cell, and ended within 0.03 Å of the higher symmetry of space group C2.", "The crystal lies 12 meV per atom above another structure of this formula, one from the Materials Project in space group Pca2_1.", "Without spin–orbit coupling, a wide gap in r²SCAN of an oxide of Bi is typically within about 10% of the measured edge of absorption."]}, "run_times": {"this_property": ["r²SCAN single point (10 atoms, 90 k-points): 5 s on 4 vCPUs (AMD EPYC).", "r²SCAN single point (10 atoms, 360 k-points): 8 s on 16 vCPUs (AMD EPYC).", "HSE06 single point with band energies (10 atoms, 60 k-points, bands at 8 k-points): 14 s on 16 vCPUs (AMD EPYC).", "r²SCAN+SOC single point with band energies (10 atoms, 90 k-points, with a search for the band edges over many further k-points): 11 s on 16 vCPUs (AMD EPYC).", "r²SCAN+SOC single point with independent-particle optics (10 atoms, 120 k-points, 3,240-point k-mesh for the optics, 114 bands): 7.6 min on 16 vCPUs (AMD EPYC).", "r²SCAN single point with independent-particle optics (10 atoms, 120 k-points, 3,240-point k-mesh for the optics, 57 bands): 3.5 min on 16 vCPUs (Intel Xeon).", "r²SCAN single point with independent-particle optics (10 atoms, 168 k-points, 84-point k-mesh for the optics, 57 bands, k·p interpolation between the k-points): 20 s on 4 vCPUs (AMD EPYC).", "Together these used 3.1 vCPU-hours."]}}